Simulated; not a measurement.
{"series": "Wet etching by HF, with 1 further water molecule: Si–SiH₃, with H or SiH₃ on the centre", "what_changes": "the number of SiH₃ groups on the centre", "about": "These values are gathered from the members' own records, and the series may have further members that aren't given here. A pair of members is compared in the methods that have both. The methods disagree on it if two put it in opposite orders, each by more than any stated margin, and it's otherwise too close to tell if one is within that margin. Signs are counted likewise. A percentage is null where the mean size is within the margin. Agreement between methods doesn't show that they're right.", "quantities": [{"quantity": "the free-energy barrier at 25 °C, in kJ/mol, as the largest rise from the separate reactants, their complex or an intermediate", "methods_and_checks": ["Each cluster is a free molecule, whose name gives the bond that breaks after a dash, or as atoms 1 and 2 of its SMILES, and one step's rate isn't a film's etch rate. The functionals' values are def2-TZVPD single points by PySCF 2.15.1, in SMD water unless another continuum is named, on B3LYP-D4's structures, which a learned potential proposed, and with B3LYP-D4's vibrations. Any CCSD(T) is Psi4 1.11's DLPNO, with MP2's correction to the basis limit and ωB97M-V's solvation. The separate reactants are the cluster alone, and the etchant with its waters, each at 1 mol/L but for water, which is pure. Every method's barrier is along the path whose top is the lowest found by ωB97M-V, though it may start from a minimum beside that path, and every method's highest free energy is on that same path, which needn't be the lowest by the other methods. These calculations missed their check against measurements. ωB97M-V's barriers are 13 kJ/mol (17%) off on average for molecules in water, and order 49 of 53 clearly different pairs rightly, but its differences are about as far off as the measured ones are large. Against films' etch rates it's 27 kJ/mol (30%) off for Si, Ge and their compounds, and 44 (54%) too low for metals' oxides. It orders only 24 of 35 clear pairs of films rightly, and wrongly makes nitride faster than silica in dilute HF, and Ge slower than Si in H₂O₂."], "members": [{"member": "SiH₃–SiH₃", "note": "Direct. Its record lists a doubt.", "ωB97M-V": 146.4, "PBE0-D3(BJ)": 149.0, "r²SCAN-D4": 145.3, "LC-ωPBE-D3(BJ)": 157.1, "CCSD(T)": 160.4, "ωB97M-V in C-PCM": 173.1}, {"member": "SiH₂(SiH₃)–SiH₃", "note": "Associative. Its record lists a doubt.", "ωB97M-V": 149.2, "PBE0-D3(BJ)": 155.2, "r²SCAN-D4": 149.6, "LC-ωPBE-D3(BJ)": 162.5, "CCSD(T)": 165.9, "ωB97M-V in C-PCM": 176.1}, {"member": "SiH(SiH₃)₂–SiH₃", "note": "Associative.", "ωB97M-V": 159.6, "PBE0-D3(BJ)": 163.9, "r²SCAN-D4": 160.4, "LC-ωPBE-D3(BJ)": 176.0, "CCSD(T)": 178.5, "ωB97M-V in C-PCM": 187.0}], "agreement": {"margin": 4.0, "all methods": {"on_each_member's_sign": {"agree": 3, "disagree": 0}, "on_each_pair's_order": {"agree": 2, "disagree": 0, "too_close_to_tell": 1}}, "PBE0-D3(BJ) against ωB97M-V": {"on_each_member's_sign": {"agree": 3, "disagree": 0}, "on_each_pair's_order": {"agree": 2, "disagree": 0, "too_close_to_tell": 1}, "mean_difference": 4.3, "mean_absolute_difference_as_percent_of_the_mean_size": 2.8, "mean_absolute_difference_in_changes_between_members_as_percent_of_their_mean_size": 25.8}, "r²SCAN-D4 against ωB97M-V": {"on_each_member's_sign": {"agree": 3, "disagree": 0}, "on_each_pair's_order": {"agree": 2, "disagree": 0, "too_close_to_tell": 1}, "mean_difference": 0.0333, "mean_absolute_difference_as_percent_of_the_mean_size": 0.5, "mean_absolute_difference_in_changes_between_members_as_percent_of_their_mean_size": 14.4}, "LC-ωPBE-D3(BJ) against ωB97M-V": {"on_each_member's_sign": {"agree": 3, "disagree": 0}, "on_each_pair's_order": {"agree": 2, "disagree": 0, "too_close_to_tell": 1}, "mean_difference": 13.5, "mean_absolute_difference_as_percent_of_the_mean_size": 8.9, "mean_absolute_difference_in_changes_between_members_as_percent_of_their_mean_size": 43.2}, "CCSD(T) against ωB97M-V": {"on_each_member's_sign": {"agree": 3, "disagree": 0}, "on_each_pair's_order": {"agree": 2, "disagree": 0, "too_close_to_tell": 1}, "mean_difference": 16.5, "mean_absolute_difference_as_percent_of_the_mean_size": 10.9, "mean_absolute_difference_in_changes_between_members_as_percent_of_their_mean_size": 37.1}, "ωB97M-V in C-PCM against ωB97M-V": {"on_each_member's_sign": {"agree": 3, "disagree": 0}, "on_each_pair's_order": {"agree": 2, "disagree": 0, "too_close_to_tell": 1}, "mean_difference": 27.0, "mean_absolute_difference_as_percent_of_the_mean_size": 17.8, "mean_absolute_difference_in_changes_between_members_as_percent_of_their_mean_size": 5.3}}}, {"quantity": "the path's highest free energy above the separate reactants at 25 °C, in kJ/mol", "methods_and_checks": ["Each cluster is a free molecule, whose name gives the bond that breaks after a dash, or as atoms 1 and 2 of its SMILES, and one step's rate isn't a film's etch rate. The functionals' values are def2-TZVPD single points by PySCF 2.15.1, in SMD water unless another continuum is named, on B3LYP-D4's structures, which a learned potential proposed, and with B3LYP-D4's vibrations. Any CCSD(T) is Psi4 1.11's DLPNO, with MP2's correction to the basis limit and ωB97M-V's solvation. The separate reactants are the cluster alone, and the etchant with its waters, each at 1 mol/L but for water, which is pure. Every method's barrier is along the path whose top is the lowest found by ωB97M-V, though it may start from a minimum beside that path, and every method's highest free energy is on that same path, which needn't be the lowest by the other methods. These calculations missed their check against measurements. ωB97M-V's barriers are 13 kJ/mol (17%) off on average for molecules in water, and order 49 of 53 clearly different pairs rightly, but its differences are about as far off as the measured ones are large. Against films' etch rates it's 27 kJ/mol (30%) off for Si, Ge and their compounds, and 44 (54%) too low for metals' oxides. It orders only 24 of 35 clear pairs of films rightly, and wrongly makes nitride faster than silica in dilute HF, and Ge slower than Si in H₂O₂."], "members": [{"member": "SiH₃–SiH₃", "ωB97M-V": 146.4, "PBE0-D3(BJ)": 149.0, "r²SCAN-D4": 145.3, "LC-ωPBE-D3(BJ)": 157.1, "CCSD(T)": 160.4, "ωB97M-V in C-PCM": 173.1}, {"member": "SiH₂(SiH₃)–SiH₃", "ωB97M-V": 149.2, "PBE0-D3(BJ)": 155.2, "r²SCAN-D4": 149.6, "LC-ωPBE-D3(BJ)": 162.5, "CCSD(T)": 165.9, "ωB97M-V in C-PCM": 176.1}, {"member": "SiH(SiH₃)₂–SiH₃", "ωB97M-V": 159.6, "PBE0-D3(BJ)": 163.9, "r²SCAN-D4": 160.4, "LC-ωPBE-D3(BJ)": 176.0, "CCSD(T)": 178.5, "ωB97M-V in C-PCM": 187.0}], "agreement": {"margin": 4.0, "all methods": {"on_each_member's_sign": {"agree": 3, "disagree": 0}, "on_each_pair's_order": {"agree": 2, "disagree": 0, "too_close_to_tell": 1}}, "PBE0-D3(BJ) against ωB97M-V": {"on_each_member's_sign": {"agree": 3, "disagree": 0}, "on_each_pair's_order": {"agree": 2, "disagree": 0, "too_close_to_tell": 1}, "mean_difference": 4.3, "mean_absolute_difference_as_percent_of_the_mean_size": 2.8, "mean_absolute_difference_in_changes_between_members_as_percent_of_their_mean_size": 25.8}, "r²SCAN-D4 against ωB97M-V": {"on_each_member's_sign": {"agree": 3, "disagree": 0}, "on_each_pair's_order": {"agree": 2, "disagree": 0, "too_close_to_tell": 1}, "mean_difference": 0.0333, "mean_absolute_difference_as_percent_of_the_mean_size": 0.5, "mean_absolute_difference_in_changes_between_members_as_percent_of_their_mean_size": 14.4}, "LC-ωPBE-D3(BJ) against ωB97M-V": {"on_each_member's_sign": {"agree": 3, "disagree": 0}, "on_each_pair's_order": {"agree": 2, "disagree": 0, "too_close_to_tell": 1}, "mean_difference": 13.5, "mean_absolute_difference_as_percent_of_the_mean_size": 8.9, "mean_absolute_difference_in_changes_between_members_as_percent_of_their_mean_size": 43.2}, "CCSD(T) against ωB97M-V": {"on_each_member's_sign": {"agree": 3, "disagree": 0}, "on_each_pair's_order": {"agree": 2, "disagree": 0, "too_close_to_tell": 1}, "mean_difference": 16.5, "mean_absolute_difference_as_percent_of_the_mean_size": 10.9, "mean_absolute_difference_in_changes_between_members_as_percent_of_their_mean_size": 37.1}, "ωB97M-V in C-PCM against ωB97M-V": {"on_each_member's_sign": {"agree": 3, "disagree": 0}, "on_each_pair's_order": {"agree": 2, "disagree": 0, "too_close_to_tell": 1}, "mean_difference": 27.0, "mean_absolute_difference_as_percent_of_the_mean_size": 17.8, "mean_absolute_difference_in_changes_between_members_as_percent_of_their_mean_size": 5.3}}}, {"quantity": "the free energy of the whole reaction with the neutral reagent, between separate molecules with no explicit water at 25 °C, in kJ/mol", "methods_and_checks": ["Each cluster is a free molecule, whose name gives the bond that breaks after a dash, or as atoms 1 and 2 of its SMILES, and one step's rate isn't a film's etch rate. The functionals' values are def2-TZVPD single points by PySCF 2.15.1, in SMD water unless another continuum is named, on B3LYP-D4's structures, which a learned potential proposed, and with B3LYP-D4's vibrations. Any CCSD(T) is Psi4 1.11's DLPNO, with MP2's correction to the basis limit and ωB97M-V's solvation. The separate reactants are the cluster alone, and the etchant with its waters, each at 1 mol/L but for water, which is pure.", "Against eight measured equilibria, ωB97M-V's net reactions are 28 kJ/mol (109%) too favourable for the four in which HF replaces a borate's OH, and 6 (47%) off on average for the rest.", "Against the NBS tables (Wagman et al., J. Phys. Chem. Ref. Data 11, Suppl. 2, 1982), ωB97M-V in SMD hydrates a lone HF 14 kJ/mol (43%) too weakly, and a water 4 kJ/mol (16%) too strongly, which by itself makes the side with HF too high."], "members": [{"member": "SiH₃–SiH₃", "ωB97M-V": -116.2, "PBE0-D3(BJ)": -93.1, "r²SCAN-D4": -108.8, "LC-ωPBE-D3(BJ)": -101.3, "CCSD(T)": -111.1, "ωB97M-V in C-PCM": -117.5}, {"member": "SiH₂(SiH₃)–SiH₃", "ωB97M-V": -104.9, "PBE0-D3(BJ)": -81.4, "r²SCAN-D4": -97.3, "LC-ωPBE-D3(BJ)": -89.7, "CCSD(T)": -98.3, "ωB97M-V in C-PCM": -106.2}, {"member": "SiH(SiH₃)₂–SiH₃", "ωB97M-V": -92.4, "PBE0-D3(BJ)": -68.5, "r²SCAN-D4": -85.0, "LC-ωPBE-D3(BJ)": -76.4, "CCSD(T)": -84.6, "ωB97M-V in C-PCM": -93.7}], "agreement": {"margin": 4.0, "all methods": {"on_each_member's_sign": {"agree": 3, "disagree": 0}, "on_each_pair's_order": {"agree": 3, "disagree": 0}}, "PBE0-D3(BJ) against ωB97M-V": {"on_each_member's_sign": {"agree": 3, "disagree": 0}, "on_each_pair's_order": {"agree": 3, "disagree": 0}, "mean_difference": 23.5, "mean_absolute_difference_as_percent_of_the_mean_size": 22.5, "mean_absolute_difference_in_changes_between_members_as_percent_of_their_mean_size": 3.4}, "r²SCAN-D4 against ωB97M-V": {"on_each_member's_sign": {"agree": 3, "disagree": 0}, "on_each_pair's_order": {"agree": 3, "disagree": 0}, "mean_difference": 7.47, "mean_absolute_difference_as_percent_of_the_mean_size": 7.1, "mean_absolute_difference_in_changes_between_members_as_percent_of_their_mean_size": 0.8}, "LC-ωPBE-D3(BJ) against ωB97M-V": {"on_each_member's_sign": {"agree": 3, "disagree": 0}, "on_each_pair's_order": {"agree": 3, "disagree": 0}, "mean_difference": 15.4, "mean_absolute_difference_as_percent_of_the_mean_size": 14.7, "mean_absolute_difference_in_changes_between_members_as_percent_of_their_mean_size": 4.6}, "CCSD(T) against ωB97M-V": {"on_each_member's_sign": {"agree": 3, "disagree": 0}, "on_each_pair's_order": {"agree": 3, "disagree": 0}, "mean_difference": 6.5, "mean_absolute_difference_as_percent_of_the_mean_size": 6.2, "mean_absolute_difference_in_changes_between_members_as_percent_of_their_mean_size": 11.3}, "ωB97M-V in C-PCM against ωB97M-V": {"on_each_member's_sign": {"agree": 3, "disagree": 0}, "on_each_pair's_order": {"agree": 3, "disagree": 0}, "mean_difference": -1.3, "mean_absolute_difference_as_percent_of_the_mean_size": 1.2, "mean_absolute_difference_in_changes_between_members_as_percent_of_their_mean_size": 0.0}}}]}